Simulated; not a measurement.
{"step": "SiHCl3* → SiHCl2* + Cl*", "covered_by": "(Cp)*, 3 in the cell, or 1.9 a nm²", "abbreviations": {"Cp": "cyclopentadienyl, C5H5"}, "face": "NiSi(111)", "about": "Part of a network of reactions for the thermal atomic layer deposition of NiSi on itself. The slab was cut from the crystal at rev-vdW-DF2's lattice (a = 5.156, b = 3.364, c = 5.600 Å), and is 8.2 Å thick, with its lowest 57% of atoms held and Ni and Si outermost. In rev-vdW-DF2 it had the lowest surface energy, by only 1 to 3%, of 39 endings of 9 low-index faces that aren't polar, each in its smallest cell, at chemical potentials midway between those of the film's equilibria with its two neighbouring solids. In rev-vdW-DF2's tests of this slab with Cl, CO and an adatom, a finer k-mesh than the energies' moved an energy of adsorption by up to 0.01 eV (0.8%), a wider cell (where the site was the same) by 0.009 eV (0.7%), and more held layers by 0.03 eV (2.3%), where the percentages are of those energies' mean size.", "method": "Plane-wave PAW DFT in our DFT code. rev-vdW-DF2 made the structures and vibrations, from starts that learned potentials proposed, and r²SCAN+rVV10, optB88-vdW and RPBE are single points on those structures. optB88-vdW is close kin to rev-vdW-DF2, so their agreement shows little. RPBE has no dispersion, so it binds large fragments too weakly, to the slab and to each other. A star marks what is adsorbed. Energies are electronic, with no zero-point energy unless they say so. PET-MAD ran with D3 dispersion. The slab is Ni56Si64, with its lowest 68 atoms held, in a cell of 1.54 nm² by 27.5 Å, with a dipole correction. Its k-mesh is 2×2 shifted for structures and 3×3 shifted for energies, which are extrapolated from a Gaussian smearing of 0.2 eV. Each energy had a search for lower electronic states. rev-vdW-DF2's also tested for a magnet, and the other methods have spin only where it found one. In a bond or a structure the slab's atoms are marked (s) and the layer's (l), and z is from the slab's highest atom under the layer alone. Atoms count as bonded within 1.22 times the sum of their covalent radii plus 0.1 Å, and hollows of different stacking aren't told apart. Wavenumbers are with the slab held still, so by the reduced mass the stretch of a bond to one of its atoms is too low, by up to about half where that atom is much the lighter. The layer is held still too, so the stretch of a heavy atom's bond to one of its light atoms can be several times too low. The layer's copies are spectators, and whatever the equation names is added to them. Every structure has that same count, which stay whole on the slab but are arranged anew, and its energy is taken against the layer alone, as its own search arranged it, which needn't be the lowest way. What is added can squeeze the spectators into the rest of a small cell, which can cost more than on a wide face at this coverage. Only a metal atom that is added, bare or in a complex, may bond to spectators, and not if one of its ligands is their like. Any other bond to one counts as another species, and so as another step. Whether such a layer would form, or last at a process's temperature, isn't tested here. Each reactant and product is at its lowest found, in a cell of its own with the whole layer. But SiHCl3* was sought by landing the free molecule, so a lower form may lie behind a barrier. A path may pass through such a form, and the values still count from the given one.", "the_layer_alone_in_rev-vdW-DF2": {"copies_by_their_bonds": {"C to 1 Si (×3)": 3}}, "search": "The learned potential PET-MAD began 18 scans and 40 guesses with the bonds half made, tried tops in 112 further arrangements of the spectators, and refined the lowest. DFT tried 2 of its lowest paths, and a lower one may exist. Moves between sites, of the spectators too, are taken to be faster than the step.", "known_errors": ["Against 15 barriers of small molecules on Ru, Rh, Ir and NiAl, derived from measurements (three are those of functionals that match molecular beams, one of them RPBE), the mean absolute error was 0.41 eV (46% of the mean size) in rev-vdW-DF2, 0.50 (55%) in r²SCAN+rVV10, 0.35 (39%) in optB88-vdW and 0.16 (18%) in RPBE. On average rev-vdW-DF2 put the 7 from the gas 0.56 eV (77%) too low, the 5 splittings on the surface 0.29 eV (31%) too low and the 3 recombinations 0.28 eV (22%) too high. In rev-vdW-DF2, 29 differences between them of over 0.2 eV (0.87 on average) were 58% off, and 86% had the right sign. So rev-vdW-DF2 missed our pass mark (0.2 eV and 25%, with differences under 50% off and 85% right in sign). RPBE met it. Trends between faces are barely tested. No measured case had a halogen, a precursor or a large ligand, or was on Mo or a silicide.", "That check is of clean faces. Among spectators only two values were checked, water's binding among O on Ru and CO's barrier to burning among O on Rh (with 0.44 of a layer, against the measured 0.5), and the mean absolute error was 0.18 eV (20% of the mean size) in rev-vdW-DF2, 0.33 (37%) in r²SCAN+rVV10, 0.18 (21%) in optB88-vdW and 0.27 (30%) in RPBE. These are too few for a pass.", "A lower arrangement may exist. A fragment that is no step's reactant has seldom had such a start.", "Of 161 random states and tops on covered faces, a search twice as long from another seed found one lower by over 0.1 eV for 29 (18%), by 1.12 eV at most, and only a higher one for 25. It found one for 1 of the 2 that had none.", "In 14 random cases with no spin in the narrower cells, VASP's r²SCAN+rVV10 gave the saddles' heights over their two ends within 0.008 eV of this program's on average (1.0% of their mean size), and 0.04 eV at worst."], "outcome": "The top is a saddle that was converged on DFT's forces, with a negative curvature along its mode. DFT relaxations from its two sides gave the structures before and after it. Those could stop at 0.05 eV/Å, so either may be a shelf and no true minimum. The saddle's mode hardly changes the reacting Si–Cl distance, so it's mainly another motion, such as a turn, a slide or an approach to the slab.", "top_above_the_reactants_eV": {"covered": {"rev-vdW-DF2": 1.0, "r²SCAN+rVV10": 0.99, "optB88-vdW": 1.09, "RPBE": 1.56, "range": "0.57 eV, 49% of their mean size (0.10 eV without RPBE)"}}, "top_above_the_free_molecule_eV": {"covered": {"rev-vdW-DF2": 0.51, "r²SCAN+rVV10": 0.51, "optB88-vdW": 0.42, "RPBE": 1.69, "range": "1.27 eV, 162% of their mean size (0.09 eV without RPBE)", "signs": "agree"}}, "top_above_the_products_eV": {"covered": {"rev-vdW-DF2": 2.61, "r²SCAN+rVV10": 2.79, "optB88-vdW": 2.62, "RPBE": 2.81, "range": "0.20 eV, 7% of their mean size (0.18 eV without RPBE)"}}, "reaction_energy_eV": {"covered": {"rev-vdW-DF2": -1.61, "r²SCAN+rVV10": -1.8, "optB88-vdW": -1.53, "RPBE": -1.25, "range": "0.55 eV, 36% of their mean size (0.27 eV without RPBE)", "signs": "agree"}, "clean": {"rev-vdW-DF2": -1.39, "r²SCAN+rVV10": -1.56, "optB88-vdW": -1.38, "RPBE": -1.21}}, "rates": {"about": "By transition-state theory, at kT/h over the highest in free energy of the top and the two sides, with no tunnelling, diffusion or count of equivalent paths. Where two fragments meet, a constant is per site, and is to be multiplied by both coverages. The adsorbate's atoms vibrate harmonically on a rigid slab, with imaginary modes and those under 50 cm⁻¹ raised to that, which understates the entropy of what is loosely bound. They leave out the layer's own vibrations and the entropy of its arrangements.", "°C": [200, 300, 400], "forward": {"rev-vdW-DF2_zero_point_change_to_the_top_eV": -0.02, "rev-vdW-DF2_prefactor_over_the_top_at_300_°C_per_s": "6.7e+11", "log10_rate_constant_per_s": {"rev-vdW-DF2": [1.4, 3.2, 4.5], "r²SCAN+rVV10": [1.5, 3.3, 4.6], "optB88-vdW": [0.4, 2.4, 3.8], "RPBE": [-4.5, -1.7, 0.3], "range": [6.0, 5.0, 4.3], "range_without_RPBE": [1.1, 0.9, 0.8]}}, "backward": {"rev-vdW-DF2_zero_point_change_to_the_top_eV": -0.01, "rev-vdW-DF2_prefactor_over_the_top_at_300_°C_per_s": "2.0e+12", "log10_rate_constant_per_s": {"rev-vdW-DF2": [-15.4, -10.5, -7.1], "r²SCAN+rVV10": [-17.3, -12.2, -8.5], "optB88-vdW": [-15.5, -10.7, -7.3], "RPBE": [-17.5, -12.3, -8.6], "range": [2.1, 1.8, 1.5], "range_without_RPBE": [1.9, 1.7, 1.4]}}, "from_the_gas": {"about": "Of an ideal gas that is trapped at every collision, and then either leaves or takes this step, on 15 sites a nm². It assumes a free way to where the path begins, which may be a ready hole in the layer, so the real chance may be orders of magnitude lower.", "collisions_per_site_and_s_at_10_Pa": [6900.0, 6300.0, 5800.0], "log10_chance_per_collision_if_the_way_in_is_free": {"rev-vdW-DF2": [-9.7, -8.6, -7.8], "r²SCAN+rVV10": [-9.7, -8.6, -7.8], "optB88-vdW": [-8.8, -7.9, -7.2], "RPBE": [-22.3, -19.0, -16.7], "range": [13.5, 11.1, 9.5], "range_without_RPBE": [0.9, 0.7, 0.6]}}}, "in_rev-vdW-DF2": {"apart": {"SiHCl3*": "no bond to the slab", "Cl*": "Cl to 1 Si", "SiHCl2*": "Si to 1 Si"}, "along_the_path": {"before": {"eV_against_the_top_on_the_structures_mesh": -0.21, "parting_Si2–Cl5_Å": 2.05, "bonded": "it lies clear of the slab"}, "top": {"eV_against_the_top_on_the_structures_mesh": 0.0, "parting_Si2–Cl5_Å": 2.06, "bonded": "Si to 1 Ni; H to 1 Ni"}, "after": {"eV_against_the_top_on_the_structures_mesh": -1.14, "parting_Si2–Cl5_Å": 3.65, "bonded": "Si to 1 Ni and 1 Si; H to 1 Ni; Cl to 1 Si"}}, "at_the_top": {"bonds_to_the_slab_Å": {"Si2–Ni(s)": [2.78], "H3–Ni(s)": [1.65]}, "own_bonds_Å": {"Cl1–Si2": 2.07, "Si2–H3": 1.55, "Si2–Cl4": 2.06, "Si2–Cl5": 2.06}, "bader_charge_e": -0.14, "bader_charges_e": {"Cl1": -0.73, "Si2": 2.64, "H3": -0.57, "Cl4": -0.74, "Cl5": -0.74}, "work_function_eV": {"the_layer_alone": 3.72, "with_it": 4.09}, "wavenumbers_cm-1": "84i 23 30 39 80 98 157 172 204 401 459 529 542 1170 1677", "to_the_nearest_spectators_Å": ["Cl5–H(l) 2.84", "Si2–H(l) 3.10", "Cl1–H(l) 4.32"]}}, "notes": ["Some of the clean face's values are from a cell of another width.", "In RPBE the reactant lies above the free molecule at this structure, so barriers and rates from that state mean little there."], "notes_on_the_results": {"doubts": ["The top, with the layer, moves an atom of the slab by about 1.13 Å, so it doesn't simply lie on the face as that was cut."]}, "run_times": ["a search for a fragment's layers with the learned potential PET-MAD (200 atoms): 3,803 s on 16 vCPUs (AMD EPYC).", "anneals by molecular dynamics, and relaxations with a learned potential, and not DFT (150 atoms): 98 s on one shared H100.", "relaxations with a learned potential, and not DFT (150 atoms): 2 s on one shared H100.", "rev-vdW-DF2 relaxation of a slab in our DFT code, 5 runs (150 atoms): 101 to 178 s each on 16 vCPUs (AMD EPYC).", "rev-vdW-DF2 single point on a slab in our DFT code, with a search for lower electronic states, 3 runs (150 to 155 atoms): 179 to 1,436 s each on 16 vCPUs (AMD EPYC, Intel Xeon).", "a search for a fragment's poses with the learned potential PET-MAD (125 atoms): 744 s on 16 vCPUs (Intel Xeon).", "a search for a step's saddles with the learned potential PET-MAD, 2 runs (125 to 155 atoms): 2,302 to 7,349 s each on 16 vCPUs (Intel Xeon).", "a search for a fragment's poses among spectators with the learned potential PET-MAD (155 atoms): 943 s on 16 vCPUs (AMD EPYC).", "rev-vdW-DF2 search for a saddle and its ends in our DFT code, with the learned potential PET-MAD choosing the steps (155 atoms): 5,183 s on 16 vCPUs (Intel Xeon).", "r²SCAN+rVV10 single point on a slab in our DFT code, with a search for lower electronic states, 2 runs (150 to 155 atoms): 307 to 318 s each on 16 vCPUs (AMD EPYC).", "optB88-vdW single point on a slab in our DFT code, with a search for lower electronic states, 2 runs (150 to 155 atoms): 88 to 95 s each on 16 vCPUs (AMD EPYC).", "RPBE single point on a slab in our DFT code, with a search for lower electronic states, 2 runs (150 to 155 atoms): 64 to 91 s each on 16 vCPUs (AMD EPYC).", "rev-vdW-DF2 force constants of an adsorbate by finite differences in our DFT code (155 atoms): 1,116 s on 16 vCPUs (Intel Xeon)."]}